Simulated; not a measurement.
{"molecule": "FeO(OH)2", "what": "The cross section and rate for the ionisation of dihydroxooxoiron by electrons, with its polarisability, in the gas", "formula": "H2FeO3", "ligands": {"OH": "hydroxo"}, "about": "Each species is calculated as one molecule in vacuum, in its lowest form found. Molecules are chosen to fill series, and some have never been made.", "series": ["The ions of MO(OH)2, in the gas", "The ions of Fe(O)X2, in the gas", "The ions of FeO(OH)ₙ, in the gas"], "method": {"structure": "The lowest form found of the neutral, a quintet, from starts that the learned potential OrbMol-v2 proposed. It was relaxed in ωB97X-D3(BJ), in PySCF.", "cross_section": "The binary-encounter-Bethe (BEB) model of Kim and Rudd (Phys. Rev. A 50, 3954), a formula with no fitted constant, on the binding and kinetic energies of Hartree–Fock orbitals from PySCF 2.15.1. Those are in def2-TZVP. The level with the largest share (60%) of the orbital that ωB97X-D3(BJ)'s ion lacks is moved to ωB97M-V's vertical ionisation energy, as is any that lies above that, and the others keep Hartree–Fock's energies, which are often too deep. The rates depend strongly on those levels, so they're rougher than the peak. It's the total over all the ions that a collision gives, but leaves out excitation followed by autoionisation. Orbitals of like energies are listed together. Atoms beyond Ne have that basis uncontracted, and SBKJC core potentials, after Huo and Kim (Chem. Phys. Lett. 319, 576). Ionisation from those cores is left out.", "on_G₀W₀'s_levels": "The same sum, on ωB97X-D3(BJ)'s orbitals in that basis, with their binding energies from PySCF's G₀W₀ (density-fitted, by analytic continuation), and with no level moved. Each estimates a band of the photoelectron spectrum, without spin–orbit coupling, though beyond about 20 eV a real band often breaks up into satellites. Levels that DFT puts deeper than 40 eV only keep DFT's energies, and are marked so. A level's make-up is Löwdin's, in the free atoms' orbitals. Each spin has levels of its own, which only roughly stand for the ion's multiplets.", "dipole_and_polarisability": "ωB97M-V without its VV10 term, in PySCF, with all electrons in x2c-TZVPPall and diffuse functions. The polarisability is the electronic part alone, from the dipole in small static fields."}, "checks_against_measurements": ["On 1 measured peak cross section of a transition metal's compound, BEB on Hartree–Fock's levels is off by 0.30 Å² (2.0%), but that is too few to judge. BEB on G₀W₀'s levels is off by 9.7%.", "The rates, and the cross sections away from the peak, aren't checked.", "On 23 measured first photoelectron bands of transition metals' compounds (mostly closed shells), G₀W₀ is off by a mean of 0.25 eV (2.6%) and at most 0.7 eV, which passes the limit of 5% that was set beforehand. Their deeper levels aren't checked.", "On 16 measured polarisabilities (of hydrides, halides, three metallocenes and OsO4), ωB97M-V is off by a mean of 0.31 Å³ (3.6%), which passes the limit of 6% that was set beforehand, as do its trends. It had no case like this one, so this counts as unchecked."], "doubts": ["Some of these results are doubtful; see the notes after them."], "vertical_ionisation_energy_eV": {"ωB97M-V": 10.46, "PBE0-D3(BJ)": 10.29, "r²SCAN-D4": 9.99, "B2GP-PLYP-D3(BJ)": 10.09, "CCSD(T)": 10.38}, "Hartree–Fock_orbitals_[binding_eV,kinetic_eV,electrons]": [[12.7, 65.4, 1], [12.9, 78.2, 2], [13.1, 66.0, 1], [13.5, 62.4, 3], [13.8, 113.8, 1], [14.7, 61.7, 1], [15.3, 99.6, 1, "moved to the ionisation energy"], [15.6, 60.5, 1], [17.0, 111.8, 1], [17.1, 63.9, 1], [17.1, 91.6, 1], [17.8, 74.7, 1], [18.0, 55.9, 1], [18.3, 116.6, 1], [18.4, 53.7, 1], [21.5, 164.6, 2], [21.8, 198.6, 1], [23.2, 172.2, 1], [34.5, 84.3, 1], [35.2, 74.4, 4], [36.6, 85.1, 1], [71.3, 103.1, 2], [73.1, 102.1, 1], [83.9, 106.2, 3], [113.5, 56.1, 1], [123.6, 57.3, 1], [559.8, 794.5, 6]], "BEB_cross_section_Å²": {"12 eV": 0.0413, "15 eV": 0.424, "20 eV": 1.66, "30 eV": 3.9, "50 eV": 6.24, "70 eV": 7.16, "100 eV": 7.53, "200 eV": 6.81, "500 eV": 4.49, "1000 eV": 2.86}, "its_peak": {"eV": 106, "Å²": 7.54}, "BEB_rate_coefficient_for_Maxwellian_electrons_m³_per_s": {"kT = 2 eV": {"value": 6.1e-17, "with_the_methods'_highest_and_lowest_ionisation_energies": [6.1e-17, 6.8e-17]}, "kT = 3 eV": {"value": 6.9e-16, "with_the_methods'_highest_and_lowest_ionisation_energies": [6.9e-16, 7.3e-16]}, "kT = 5 eV": {"value": 5.9e-15, "with_the_methods'_highest_and_lowest_ionisation_energies": [5.9e-15, 6e-15]}, "kT = 10 eV": {"value": 3.8e-14, "with_the_methods'_highest_and_lowest_ionisation_energies": [3.8e-14, 3.9e-14]}}, "on_G₀W₀'s_levels": {"G₀W₀_levels_[binding_eV,kinetic_eV,electrons,make-up]": [[10.7, 106.9, 1, "82% O 2p"], [11.3, 103.0, 2, "84% O 2p"], [11.6, 81.5, 1, "82% O 2p"], [11.8, 55.8, 1, "97% O 2p"], [12.3, 82.6, 2, "82% O 2p"], [12.3, 95.7, 1, "58% O 2p, 42% Fe 3d"], [12.4, 71.4, 1, "79% O 2p, 21% Fe 3d"], [12.8, 62.2, 2, "94% O 2p"], [13.1, 69.7, 1, "88% O 2p"], [13.9, 93.2, 1, "65% O 2p, 29% Fe 3d"], [14.5, 98.5, 1, "65% O 2p, 24% Fe 3d"], [14.6, 122.0, 1, "45% Fe 3d, 42% O 2p"], [15.2, 147.9, 1, "62% Fe 3d, 31% O 2p"], [15.5, 169.3, 2, "82% Fe 3d"], [17.2, 61.0, 2, "71% O 2p"], [17.8, 86.5, 1, "58% O 2p, 26% Fe 3d"], [17.9, 113.6, 1, "49% Fe 3d, 42% O 2p"], [28.1, 85.2, 1, "88% O 2s"], [29.3, 87.2, 1, "88% O 2s"], [30.7, 75.2, 4, "77% O 2s"], [64.7, 102.9, 3, "99% Fe 3p", "DFT's"], [69.6, 105.1, 3, "99% Fe 3p", "DFT's"], [100.2, 55.9, 1, "98% Fe 3s", "DFT's"], [104.9, 56.7, 1, "98% Fe 3s", "DFT's"], [523.4, 793.9, 6, "100% O 1s", "DFT's"]], "BEB_cross_section_Å²": {"12 eV": 0.0738, "15 eV": 0.862, "20 eV": 2.57, "30 eV": 5.15, "50 eV": 7.78, "70 eV": 8.76, "100 eV": 9.12, "200 eV": 8.16, "500 eV": 5.34, "1000 eV": 3.4}, "its_peak": {"eV": 102, "Å²": 9.13}, "BEB_rate_coefficient_for_Maxwellian_electrons_m³_per_s": {"kT = 2 eV": 1.1e-16, "kT = 3 eV": 1.2e-15, "kT = 5 eV": 8.9e-15, "kT = 10 eV": 5.2e-14}, "agreement": "Its first level, at 10.74 eV, is 3% above ωB97M-V's vertical ionisation energy. Its peak is 21% above that on Hartree–Fock's levels, and its rate at kT = 3 eV is 70% above theirs."}, "in_ωB97M-V": {"dipole_moment_D": 0.15, "mean_polarisability_Å³": 6.7}, "atoms_in_ωB97X-D3(BJ)_Å": "Fe 0.000 0.000 0.000; O -1.517 0.416 0.202; O 0.357 -1.361 1.054; H -0.287 -1.761 1.642; O 0.720 1.066 -1.198; H 0.239 1.769 -1.639", "notes_on_the_results": {"doubts": ["In the reference determinant of B2GP-PLYP-D3(BJ), FeO(OH)2 is a mixture of spins (⟨S²⟩ is 6.60, against 6.00 for a pure quintet), which makes B2GP-PLYP-D3(BJ) less sure.", "In ωB97M-V, FeO(OH)2⁺ at the neutral's structure is a mixture of spins (⟨S²⟩ is 4.41, against 3.75 for a pure quartet), and no energy is corrected for that."]}, "run_times": ["ωB97X-D3(BJ) relaxations of a neutral species, with its vibrations, and its single points in four functionals and with spin–orbit coupling, and its ions at that structure, its Hartree–Fock orbitals and its dipole in small fields, in PySCF (6 atoms): 1,544 s on 4 vCPUs (AMD EPYC).", "ωB97X-D3(BJ) single points of a neutral and its cation, with the neutral's Hartree–Fock orbitals and G0W0 levels, in PySCF (6 atoms): 44 s on 4 vCPUs (AMD EPYC)."]}